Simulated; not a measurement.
{"formula": "KVSe2", "space_group": "R-3m", "property": "band gap", "method": {"name": "HSE06, without phonons or spin–orbit coupling", "program": "dft", "known_error": "In our tests on 44 magnetic insulators of 3d metals, HSE06 missed the measured gap, mostly an edge of absorption, by 0.7 eV on average, and was usually too wide."}, "notes": ["The least direct gap is taken within one spin.", "HSE06's band edges were sought on its k-mesh, at points where the ground state's bands lie at or near their edges, and where its own levels pointed to a narrower gap. So a place that symmetry doesn't fix is usually taken from those bands, and is only rough.", "HSE06 can open a false gap in a magnetic chalcogenide, pnictide or intermetallic compound of V, Cr, Fe, Co or Ni that is really a metal, or make a real gap far too wide: in one of our tests three times the measured one.", "Coordinates of k are in the reciprocal axes of the conventional cell.", "The remaining notes are on the crystal's structure and ground state.", "r²SCAN can choose the wrong magnetic order, or give one to a crystal that really has none."], "caution": "The crystal's structure or ground state is in some doubt; see the notes after the results.", "structure": {"cell": {"a": 3.865, "c": 22.21}, "sites": [["K", "3a", 0, 0, 0], ["V", "3b", 0, 0, 0.5], ["Se", "6c", 0, 0, 0.2283]], "relaxed_in": "r²SCAN", "starting_structure": "a calculated one from the Alexandria database"}, "values": {"band_gap_eV": 1.58, "gap_type": "indirect", "valence_top_at": "Γ", "conduction_bottom_at": "near k = (0.33, 0.33, 0)", "least_direct_gap_eV": 1.74, "least_direct_gap_at": "Γ"}, "ground_state": {"method": "r²SCAN", "program": "dft", "energy_above_hull_meV_per_atom": 32, "band_gap_eV": 0.25, "magnetic_order": "ferromagnetic", "kind_of_order_is_decided_in_this_method": false}, "notes_on_the_results": {"notes": ["Both edges belong to the majority spin.", "The remaining notes are on the crystal's structure and ground state.", "Learned potentials relaxed some other structures of this formula and put them higher, and DFT didn't calculate them, so one may still be lower.", "The magnetic order is undecided, since the lowest states are too close to rank with confidence.", "The gap depends on the order: in r²SCAN and on the same k-points, another state, with opposed spins and no net moment, has a gap that is 0.05 eV wider.", "Calculated moments can open a gap as narrow as this crystal's in one that is really a metal, as r²SCAN's do in TaSe₂, though a real gap may also be wider."]}, "run_times": {"this_property": ["HSE06 single point with band energies (4 atoms, 81 k-points, bands at 6 k-points, spin-polarised): 30 s on 16 vCPUs (Intel Xeon)."]}}